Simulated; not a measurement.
{"formula": "NaPuSnCl6", "space_group": "P-31c", "property": "magnetic ground state among collinear orders", "method": {"name": "r²SCAN+rVV10", "program": "dft", "known_error": "On compounds of Ce, Yb and the actinides in our tests, it told rightly whether a magnet has a net moment or is an antiferromagnet in 29 of 41, and gave moments to 30 of 43 that have no magnetic order."}, "notes": ["The moments are spins alone, and a site's is that within a sphere whose radius is about 0.4 of its atom's shortest bond.", "The values with spin–orbit coupling rest on a further run, with no atom moved and the spins started along c. All the others leave it out. A small change in an actinide's spin doesn't show that the coupling matters little.", "A partly filled 5f shell has several states in r²SCAN, and a calculation can end in one that is up to 0.1 eV per atom above the lowest, with another gap and another ranking of the magnetic orders.", "The moments on plutonium are the spins alone, without the orbital moment, which opposes the spin and is usually as large or larger. The real moments on plutonium, and their order, may be quite different, or they may vanish. With five 5f electrons plutonium's real moment is about 1 μB at most, and with six it is zero, so a larger spin here doesn't mean a larger real moment.", "r²SCAN puts the filled 5f levels of plutonium too high and the empty ones too low, so the real gap may be much wider than r²SCAN's, as it was by 1.5 to 2 eV in our tests of three dioxides.", "With spin–orbit coupling a gap in r²SCAN+rVV10 is usually too narrow, so it needn't be nearer the real one than the gap without."], "caution": "Some of these results are doubtful; see the notes after them.", "values": {"magnetic_order": "ferromagnetic", "kind_of_order_is_decided_in_this_method": false, "net_moment_μB_per_formula_unit": 5.0, "magnetisation_T": 0.23, "site_moments_μB": {"Pu": 4.71}, "with_spin_orbit": {"sizes_of_spin_moments_μB": {"Pu": 4.55}, "net_spin_moment_μB_per_formula_unit": 4.86}, "without_it_on_the_same_k_points": {"sizes_of_spin_moments_μB": {"Pu": 4.71}, "net_spin_moment_μB_per_formula_unit": 5.0}, "list_of_orders_from_another_structure_or_filling": [{"order": "parallel spins", "energy_meV_per_magnetic_atom": 0}, {"order": "spins opposed in all of the Pu–Pu pairs at 6.96 Å and 2/3 at 7.27 Å", "energy_meV_per_magnetic_atom": 0.2}, {"order": "spins opposed in all of the Pu–Pu pairs at 6.96 Å and 1/3 at 7.27 Å", "energy_meV_per_magnetic_atom": 0.5}, {"order": "spins opposed in none of the Pu–Pu pairs at 6.96 Å and all at 7.27 Å", "energy_meV_per_magnetic_atom": 0.6}]}, "structure": {"cell": {"a": 6.975, "c": 12.109}, "sites": [["Na", "2c", "1/3", "2/3", 0.25], ["Pu", "2d", "2/3", "1/3", 0.25], ["Sn", "2b", 0, 0, 0], ["Cl", "12i", 0.0033, 0.345, 0.626]], "relaxed_in": "r²SCAN+rVV10", "starting_structure": "a calculated one from the Alexandria database"}, "ground_state": {"method": "r²SCAN+rVV10", "program": "dft", "energy_above_hull_meV_per_atom": 63}, "notes_on_the_results": {"notes": ["By their coarse meshes of k-points, the list's energies can be several meV off.", "The runs in the list of orders had another structure, spin state or filling of the orbitals than the ground state, so their energies don't measure the coupling of its spins.", "The lowest orders that were compared lie within 1 meV per magnetic atom of each other, so in this method the crystal would order only below about 10 K, if at all, unless other pairs of spins couple more strongly.", "The magnetic order is undecided, since the lowest states are too close to rank with confidence. One of them has opposed spins and no net moment, and the values are for another.", "This is the lowest state found from 14 collinear starts. The list's distances and energies, per Pu, are from rougher runs with fewer k-points, on one structure close to the final one. With the two compared states relaxed and with the full k-points, the best other state lies 0.2 meV per Pu higher. The list leaves out further states, from +0.7 up.", "Parallel spins gain 280 meV per Pu on leaving the crystal's symmetry, under which the electrons share a degenerate level's orbitals equally. That comes from filling some of those orbitals rather than others, together with the distortion, and mostly from the filling if the atoms hardly move.", "Spin–orbit coupling, which the search of orders leaves out, splits an f shell's levels by itself, so the real crystal may gain nothing by distorting.", "A distortion to a lower symmetry strains the crystal by up to 0.6% and shifts atoms by up to 0.01 Å, which is averaged out in the structure that is given. Before that averaging, Pu has 6 Cl (4 at 2.72 and 2 at 2.74 Å)."]}}